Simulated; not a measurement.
{"step": "cyclo[C(CHC)CCHCHCH]* → cyclo[C(CHC)CCCHCH]* + H*", "face": "Ru(0001)", "about": "Part of a network of reactions for the thermal atomic layer deposition of Ru on itself. The slab was cut from the crystal at rev-vdW-DF2's lattice (a = 2.711, c = 4.276 Å), and is 6.4 Å thick, with its lowest 50% of atoms held. In rev-vdW-DF2's tests of this slab with Cl, CO and an adatom, a finer k-mesh than the energies' moved an energy of adsorption by up to 0.01 eV (0.5%), a wider cell (where the site was the same) by 0.01 eV (0.6%), and more held layers by 0.07 eV (3.3%), where the percentages are of those energies' mean size.", "method": "Plane-wave PAW DFT in our DFT code. rev-vdW-DF2 made the structures and vibrations, from starts that learned potentials proposed, and r²SCAN+rVV10, optB88-vdW and RPBE are single points on those structures. optB88-vdW is close kin to rev-vdW-DF2, so their agreement shows little, and RPBE has no dispersion, so it binds large fragments too weakly. A star marks what is adsorbed. Each fragment is alone in its cell on a clean face, where a film that grows is crowded and rough. Energies are electronic, with no zero-point energy unless they say so. The slab is Ru64, with its lowest 32 atoms held, in a cell of 1.02 nm² by 25 Å, with a dipole correction. Its k-mesh is 2×2 shifted for structures and 3×3 shifted for energies, which are extrapolated from a Gaussian smearing of 0.2 eV. Each energy had a search for lower electronic states. rev-vdW-DF2's also tested for a magnet, and the other methods have spin only where it found one. Wavenumbers are with the slab held still, so by the reduced mass the stretch of a bond to one of its atoms is too low, by up to about half where that atom is much the lighter. Reactants and products are each at their lowest found, and apart, from runs that aren't among those timed here. Atoms count as bonded within 1.22 times the sum of their covalent radii plus 0.1 Å, and hollows of different stacking aren't told apart.", "search": "The learned potential PET-MAD began 18 scans and 40 guesses with the bonds half made, and refined the lowest, which it also tried at 24 other places. Another learned potential climbed from 32 copies of the lowest tops. DFT tried 4 of the lowest paths, and a lower one may exist. Moves between sites and conformers are taken to be faster than the step. One calculator jumped between all these structures, which is the likely cause of any warning on its trajectory's energy.", "known_errors": ["Against 15 barriers of small molecules on Ru, Rh, Ir and NiAl, derived from measurements (three are those of functionals that match molecular beams, one of them RPBE), the mean absolute error was 0.41 eV (46% of the mean size) in rev-vdW-DF2, 0.50 (55%) in r²SCAN+rVV10, 0.35 (39%) in optB88-vdW and 0.16 (18%) in RPBE. On average rev-vdW-DF2 put the 7 from the gas 0.56 eV (77%) too low, the 5 splittings on the surface 0.29 eV (31%) too low and the 3 recombinations 0.28 eV (22%) too high. In rev-vdW-DF2, 29 differences between them of over 0.2 eV (0.87 on average) were 58% off, and 86% had the right sign. So rev-vdW-DF2 missed our pass mark (0.2 eV and 25%, with differences under 50% off and 85% right in sign). RPBE met it. Trends between faces are barely tested. No measured case had a halogen, a precursor or a large ligand, or was on Mo or a silicide.", "A random 162 steps were searched again on PET-MAD alone, about three times as hard and from another seed. In rev-vdW-DF2 its top was over 0.1 eV lower (about 14% of a typical barrier) in 24, and that much higher in 11. Only 10 of the lower ones were converged saddles that lead to the products, and those were at most 0.5 eV lower.", "As a test of the program alone, VASP made r²SCAN+rVV10 single points on the same structures for 1099 steps of smaller fragments without spin. Its barriers differed from our DFT code's by a mean 0.004 eV (0.6% of their mean size), and by at most 0.03."], "outcome": "The top is a saddle that was converged on DFT's forces, with a negative curvature along its mode. DFT relaxations from its two sides gave the structures before and after it. Those could stop at 0.05 eV/Å, so either may be a shelf and no true minimum.", "top_above_the_reactants_eV": {"rev-vdW-DF2": 0.65, "r²SCAN+rVV10": 0.57, "optB88-vdW": 0.71, "RPBE": 0.67, "range": "0.14 eV, 22% of their mean size (0.14 eV without RPBE)"}, "reaction_energy_eV": {"rev-vdW-DF2": 0.03, "r²SCAN+rVV10": -0.11, "optB88-vdW": 0.09, "RPBE": 0.06, "range": "0.20 eV, of values near zero (0.20 eV without RPBE)", "signs": "differ"}, "rates": {"about": "By transition-state theory, at kT/h over the highest in free energy of the top and the two sides, with no tunnelling, diffusion or count of equivalent paths. Where two fragments meet, a constant is per site, and is to be multiplied by both coverages. The adsorbate's atoms vibrate harmonically on a rigid slab, with imaginary modes and those under 50 cm⁻¹ raised to that, which understates the entropy of what is loosely bound.", "°C": [200, 300, 400], "forward": {"rev-vdW-DF2_zero_point_change_to_the_top_eV": -0.11, "rev-vdW-DF2_prefactor_over_the_top_at_300_°C_per_s": "4.6e+12", "log10_rate_constant_per_s": {"rev-vdW-DF2": [6.9, 7.9, 8.7], "r²SCAN+rVV10": [7.8, 8.7, 9.3], "optB88-vdW": [6.3, 7.4, 8.2], "RPBE": [6.7, 7.8, 8.5], "range": [1.5, 1.3, 1.1], "range_without_RPBE": [1.5, 1.3, 1.1]}}, "backward": {"rev-vdW-DF2_zero_point_change_to_the_top_eV": -0.02, "rev-vdW-DF2_prefactor_over_the_top_at_300_°C_per_s": "1.3e+13", "log10_rate_constant_per_s": {"rev-vdW-DF2": [6.7, 7.9, 8.7], "r²SCAN+rVV10": [6.1, 7.4, 8.3], "optB88-vdW": [6.7, 7.9, 8.7], "RPBE": [6.8, 7.9, 8.8], "range": [0.7, 0.5, 0.5], "range_without_RPBE": [0.6, 0.5, 0.4]}}}, "in_rev-vdW-DF2": {"apart": {"cyclo[C(CHC)CCHCHCH]*": "C to 3 Ru (×2); C to 1 Ru (×5)", "cyclo[C(CHC)CCCHCH]*": "C to 3 Ru; C to 1 Ru (×4); C to 2 Ru (×2)", "H*": "H to 3 Ru"}, "along_the_path": {"before": {"eV_against_the_top_on_the_structures_mesh": -0.53, "parting_C6–H7_Å": 1.11, "bonded": "C to 3 Ru; C to 1 Ru (×4); C to 2 Ru (×2)"}, "top": {"eV_against_the_top_on_the_structures_mesh": 0.0, "parting_C6–H7_Å": 1.63, "bonded": "C to 3 Ru; C to 1 Ru (×4); C to 2 Ru (×2); H to 1 Ru"}, "after": {"eV_against_the_top_on_the_structures_mesh": -0.51, "parting_C6–H7_Å": 2.67, "bonded": "C to 3 Ru; C to 1 Ru (×4); C to 2 Ru (×2); H to 3 Ru"}}, "at_the_top": {"bonds_to_the_slab_Å": {"C1–Ru(s)": [2.0, 2.02, 2.1], "C2–Ru(s)": [2.17], "C4–Ru(s)": [2.25], "C5–Ru(s)": [2.04, 2.21], "C6–Ru(s)": [2.04, 2.17], "H7–Ru(s)": [1.68], "C8–Ru(s)": [2.25], "C10–Ru(s)": [2.25]}, "own_bonds_Å": {"C1–C2": 1.44, "C2–C4": 1.48, "C4–C5": 1.47, "C5–C6": 1.45, "C6–C8": 1.45, "C4–C10": 1.45, "C8–C10": 1.44}, "bader_charge_e": -1.14, "bader_charges_e": {"C1": -0.5, "C2": -0.09, "C4": -0.07, "C5": -0.25, "C6": -0.22, "C8": -0.12, "C10": -0.1}, "work_function_eV": {"clean": 5.3, "with_it": 4.56}, "d_band_centre_of_the_bonded_atoms_when_clean_eV": -1.46, "largest_move_of_a_slab_atom_Å": 0.35, "wavenumbers_cm-1": "869i 185 227 255 311 374 392 422 454 482 505 553 602 620 693 764 787 814 855 917 996 1046 1125 1144 1177 1226 1269 1297 1362 1764 3042 3046 3125", "structure_Å": "C1 0.00 0.00 1.28; C2 0.17 1.18 2.09; H3 -0.63 1.57 2.73; C4 1.53 1.72 2.21; C5 1.94 3.06 1.76; C6 3.39 3.08 1.78; H7 4.17 4.51 1.74; C8 3.88 1.81 2.28; H9 4.91 1.55 2.52; C10 2.73 0.97 2.51; H11 2.75 -0.05 2.89; Ru(s) -1.42 -0.76 0.09; Ru(s) 1.41 -0.78 0.06; Ru(s) -0.03 1.65 -0.03; Ru(s) 2.77 1.58 0.34; Ru(s) 1.32 4.03 0.07; Ru(s) 4.09 4.05 0.13"}}, "run_times": ["a search for a fragment's poses with the learned potential PET-MAD (75 atoms): 387 s on 16 vCPUs (AMD EPYC).", "a search for a step's saddles with the learned potential PET-MAD (75 atoms): 433 s on 16 vCPUs (AMD EPYC).", "rev-vdW-DF2 search for a saddle and its ends in our DFT code, with the learned potential PET-MAD choosing the steps, 2 runs (75 atoms): 272 to 544 s each on 16 vCPUs (AMD EPYC).", "rev-vdW-DF2 relaxation of a slab in our DFT code (64 atoms): 29 s on 16 vCPUs (AMD EPYC).", "rev-vdW-DF2 single point on a slab in our DFT code, with a search for lower electronic states, 3 runs (64 to 75 atoms): 18 to 319 s each on 16 vCPUs (AMD EPYC).", "r²SCAN+rVV10 single point on a slab in our DFT code, with a search for lower electronic states, 2 runs (64 to 75 atoms): 115 to 143 s each on 16 vCPUs (AMD EPYC).", "optB88-vdW single point on a slab in our DFT code, with a search for lower electronic states, 2 runs (64 to 75 atoms): 35 to 44 s each on 16 vCPUs (AMD EPYC).", "RPBE single point on a slab in our DFT code, with a search for lower electronic states, 2 runs (64 to 75 atoms): 31 to 40 s each on 16 vCPUs (AMD EPYC).", "searches for saddles and their ends with a learned potential, and not DFT (75 atoms): 20 s on one shared H100.", "rev-vdW-DF2 force constants of an adsorbate by finite differences in our DFT code, 2 runs (75 atoms): 372 to 474 s each on 16 vCPUs (AMD EPYC)."]}